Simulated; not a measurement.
{"formula": "Ga2Se2S", "space_group": "Cc", "property": "Seebeck coefficient against doping and temperature", "of": {"carriers": "holes"}, "method": {"name": "Boltzmann equation at a constant relaxation time, on HSE06's bands with spin–orbit coupling, as our own script fitted them to its levels and r²SCAN's", "program": "The DFT code and BoltzTraP2 26.3.1", "known_error": "In our only tests with gaps over 1 eV in r²SCAN, on three oxides and TiCoSb, whose gaps reach 2.2 eV, it fell short of all 14 measured coefficients, typically by a third."}, "notes": ["BoltzTraP2 interpolated the bands from 227 k-points that symmetry leaves distinct, and misses further points near the edges by about 1 meV.", "Each mass is that of one parabolic band with as many holes and the same conductivity or Seebeck coefficient.", "The values without an axis are for grains of all orientations side by side. In so low a symmetry the axes are the conductivity's principal ones, which are found anew at each doping and temperature.", "While one sign of carrier conducts, the coefficient depends on how the relaxation time changes with energy, and not on its length. The second set of values has scattering in proportion to the density of states, which in doped crystals missed measurements by more, nearly always falling short, and sometimes had the wrong sign.", "The highest power factor is sought among the dopings of 10¹⁷ to 10²¹ per cm³ that give the coefficient the carriers' own sign, and leave the Fermi level within 0.5 eV of the gap.", "Doping only moves the Fermi level in the static crystal's bands, which is crude at 10²¹ per cm³. Phonon drag and polarons are left out, and whether the crystal can be so doped or so heated isn't calculated.", "The remaining notes are on the crystal's structure and ground state.", "The gap in r²SCAN is typically 20 to 30% too narrow, by our tests."], "structure": {"cell": {"a": 11.568, "b": 6.802, "c": 7.22, "beta": 120.88}, "sites": [["Ga", "4a", 0, 0.061, 0], ["Ga", "4a", 0.1659, 0.4024, 0.4962], ["Se", "4a", 0.0278, 0.4108, 0.1043], ["Se", "4a", 0.209, 0.0944, 0.6601], ["S", "4a", 0.3668, 0.4253, 0.1241]], "relaxed_in": "r²SCAN", "starting_structure": "a calculated one from the Open Quantum Materials Database"}, "values": {"net_doping_per_cm3": [1e+18, 1e+19, 1e+20, 1e+21], "seebeck_coefficient_microvolt_per_K": {"300 K": [577, 380, 190, 63], "600 K": [672, 474, 279, 113], "900 K": [722, 524, 327, 143]}, "seebeck_coefficient_with_scattering_by_density_of_states_microvolt_per_K": {"300 K": [526, 330, 143, 14], "600 K": [616, 418, 224, 80], "900 K": [679, 481, 287, 125]}, "seebeck_coefficient_by_axis_microvolt_per_K": {"best conducting": {"300 K": [577, 379, 191, 72], "600 K": [679, 481, 287, 124], "900 K": [732, 533, 337, 152]}, "second": {"300 K": [569, 371, 179, 18], "600 K": [637, 438, 241, 50], "900 K": [673, 475, 276, 81]}, "third": {"300 K": [605, 406, 211, 33], "600 K": [662, 464, 266, 67], "900 K": [692, 493, 295, 94]}}, "conductivity_over_relaxation_time_1e18_per_ohm_m_s": {"300 K": [0.025, 0.25, 2.4, 16], "600 K": [0.02, 0.2, 1.9, 15], "900 K": [0.016, 0.16, 1.6, 14]}, "conductivity_over_relaxation_time_by_axis_1e18_per_ohm_m_s": {"best conducting": {"300 K": [0.058, 0.57, 5.4, 40], "600 K": [0.046, 0.46, 4.5, 38], "900 K": [0.04, 0.4, 4.0, 35]}, "second": {"300 K": [0.013, 0.12, 1.2, 5.9], "600 K": [0.0084, 0.083, 0.79, 4.5], "900 K": [0.0057, 0.057, 0.54, 3.5]}, "third": {"300 K": [0.0049, 0.049, 0.5, 3.8], "600 K": [0.0042, 0.042, 0.41, 2.8], "900 K": [0.0032, 0.031, 0.31, 2.2]}}, "fermi_level_below_the_valence_band_top_eV": {"300 K": [-0.11, -0.05, 0.02, 0.15], "600 K": [-0.29, -0.17, -0.04, 0.13], "900 K": [-0.48, -0.3, -0.12, 0.1]}, "conductivity_mass_in_electron_masses": {"300 K": [1.1, 1.1, 1.2, 1.7], "600 K": [1.4, 1.4, 1.5, 1.9], "900 K": [1.7, 1.7, 1.8, 2.1]}, "seebeck_mass_in_electron_masses": {"300 K": [1.9, 1.9, 1.9, 2.1], "600 K": [2.0, 2.0, 2.0, 2.1], "900 K": [2.0, 2.0, 2.0, 1.9]}, "highest_power_factor_over_relaxation_time_1e10_W_per_m_K2_s": {"300 K": 8.9, "600 K": 21, "900 K": 29}, "doping_at_that_power_factor_per_cm3": {"300 K": 2e+20, "600 K": 5e+20, "900 K": 7e+20}, "seebeck_coefficient_at_that_power_factor_microvolt_per_K": {"300 K": 154, "600 K": 157, "900 K": 172}, "gap_of_these_bands_eV": 2.13}, "ground_state": {"method": "r²SCAN", "program": "dft", "energy_above_hull_meV_per_atom": 8, "magnetic_order": "none"}, "notes_on_the_results": {"notes": ["The bands are r²SCAN's, corrected by a fit to HSE06's own levels at 37 k-points. Near the edges the fit misses a point that is left out of it by about 2 meV, on average.", "The bands have a gap of 2.13 eV, against a gap of 1.62 eV in r²SCAN with spin–orbit coupling.", "Within 0.3 eV of their top, the valence bands have maxima at Γ (one valley)."]}, "run_times": {"this_property": ["r²SCAN+SOC single point with band energies, 7 runs (10 atoms, 48 k-points): from 8 s (bands at 6 k-points) to 94 s (bands at 48 k-points) on 16 vCPUs, summing to 3.3 min.", "Gaussian-process model of a hybrid's correction to the bands, 3 runs: 2 s each on 4 vCPUs (AMD EPYC), summing to 6 s.", "HSE06+SOC single point with band energies, 2 runs (10 atoms, 16 k-points, light settings): 92 s (bands at 12 k-points) and 9.4 min (bands at 18 k-points) on 16 vCPUs.", "BoltzTraP2, band interpolation and Boltzmann transport (10 atoms, 12 bands, 227 irreducible k-points): 22 s on 4 vCPUs (AMD EPYC).", "BoltzTraP2, band interpolation and search for valleys (10 atoms, 12 bands, 227 irreducible k-points): 13 s on 4 vCPUs (AMD EPYC).", "Together these used 3.8 vCPU-hours."]}}